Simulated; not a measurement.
{"formula": "Cu2Fe3PdO8", "space_group": "R-3m", "property": "a calculation that gave no result", "of": {"calculation": "magnetocrystalline anisotropy", "settings": {"functional": "r2SCAN", "self-consistent": false}}, "method": {"name": "magnetocrystalline anisotropy, for the crystal as relaxed in r²SCAN+U (U = 3 eV on Cu and 2.5 eV on Fe)", "program": "dft"}, "notes": ["The remaining notes are on the crystal's structure and ground state.", "r²SCAN+U can choose the wrong magnetic order, or give one to a crystal that really has none."], "caution": "The crystal's structure or ground state is in some doubt; see the notes after the results.", "structure": {"cell": {"a": 5.971, "c": 14.851}, "sites": [["Cu", "6c", 0, 0, 0.3701], ["Fe", "9d", 0.5, 0, 0.5], ["Pd", "3a", 0, 0, 0], ["O", "6c", 0, 0, 0.2357], ["O", "18h", 0.1524, 0.8476, 0.0862]], "relaxed_in": "r²SCAN+U (U = 3 eV on Cu and 2.5 eV on Fe)", "starting_structure": "a calculated one, made by putting other elements into a structure from the Materials Project or the Crystallography Open Database and relaxing it with the learned potential PET-OMat"}, "ground_state": {"method": "r²SCAN+U", "program": "dft", "energy_above_hull_meV_per_atom": 101, "magnetic_order": "ferrimagnetic", "kind_of_order_is_decided_in_this_method": false}, "notes_on_the_results": {"notes": ["The anisotropy is not settled, since the spins' response to spin–orbit coupling comes out unstable. An unstable response may be the method's fault, or the calculated collinear order may be no minimum.", "The remaining notes are on the crystal's structure and ground state.", "The magnetic order is undecided, since the lowest states are too close to rank with confidence.", "In its magnetic order, a distortion strains the crystal by up to 0.8% and shifts atoms by up to 0.02 Å, which is averaged out in the structure that is given.", "The crystal comes out as a metal with its U, which suits insulators: a U favours moments, and an order of charges or orbitals that would open a gap can be missed."]}, "run_times": {"this_calculation": ["r²SCAN single point with force-theorem magnetic anisotropy, stopped by an error, 3 runs (14 atoms, 252 k-points, spin-polarised): 38 s to 4.0 min each on 16 vCPUs, summing to 5.3 min."]}}